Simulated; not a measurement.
{"step": "WOCl4* → WCl4* + O*", "covered_by": "Cl*, 8 in the cell, or 6.4 a nm²", "face": "tetragonal WSi₂(112)", "about": "Part of a network of reactions for the thermal atomic layer deposition of WSi2 on itself. The slab was cut from the crystal at rev-vdW-DF2's lattice (a = 3.226, c = 7.858 Å), and is 8.4 Å thick, with its lowest 57% of atoms held and Si outermost. In rev-vdW-DF2 it had the lowest surface energy of 19 endings of 9 low-index faces that aren't polar, each in its smallest cell, at chemical potentials midway between those of the film's equilibria with its two neighbouring solids. In rev-vdW-DF2's tests of this slab with Cl, CO and an adatom, a finer k-mesh than the energies' moved an energy of adsorption by up to 0.005 eV (0.3%), a wider cell (where the site was the same) by 0.04 eV (2.4%), and more held layers by 0.09 eV (5.5%), where the percentages are of those energies' mean size. Its outer atoms shift off their symmetric places, in patterns that lie within 0.02 eV a cell of one another. The film is taken to be this form of the crystal, though it may grow in another, or be amorphous.", "method": "Plane-wave PAW DFT in our DFT code. rev-vdW-DF2 made the structures and vibrations, from starts that learned potentials proposed, and r²SCAN+rVV10, optB88-vdW and RPBE are single points on those structures. optB88-vdW is close kin to rev-vdW-DF2, so their agreement shows little. RPBE has no dispersion, so it binds large fragments too weakly, to the slab and to each other. A star marks what is adsorbed. Energies are electronic, with no zero-point energy unless they say so. PET-MAD ran with D3 dispersion. The slab is W24Si60, with its lowest 48 atoms held, in a cell of 1.24 nm² by 27.5 Å, with a dipole correction. Its k-mesh is 2×2 shifted for structures and 3×3 for energies, which are extrapolated from a Gaussian smearing of 0.2 eV. Each energy had a search for lower electronic states. rev-vdW-DF2's also tested for a magnet, and the other methods have spin only where it found one. In a bond or a structure the slab's atoms are marked (s) and the layer's (l), and z is from the slab's highest atom under the layer alone. Atoms count as bonded within 1.22 times the sum of their covalent radii plus 0.1 Å, and hollows of different stacking aren't told apart. Wavenumbers are with the slab held still, so by the reduced mass the stretch of a bond to one of its atoms is too low, by up to about half where that atom is much the lighter. The layer is held still too, so the stretch of a heavy atom's bond to one of its light atoms can be several times too low. The layer's copies are spectators, and whatever the equation names is added to them. Every structure has that same count, which stay whole on the slab but are arranged anew, and its energy is taken against the layer alone, as its own search arranged it, which needn't be the lowest way. What is added can squeeze the spectators into the rest of a small cell, which can cost more than on a wide face at this coverage. Only a metal atom that is added, bare or in a complex, may bond to spectators, and not if one of its ligands is their like. Any other bond to one counts as another species, and so as another step. Whether such a layer would form, or last at a process's temperature, isn't tested here. Each reactant and product is at its lowest found, in a cell of its own with the whole layer. But WOCl4* was sought by landing the free molecule, so a lower form may lie behind a barrier. A path may pass through such a form, and the values still count from the given one.", "the_layer_alone_in_rev-vdW-DF2": {"copies_by_their_bonds": {"Cl to 1 Si": 6, "Cl to 1 Si and 1 W": 2}, "it_rebuilds_the_face": "It moves atoms of the slab by up to about 1.3 Å."}, "search": "The learned potential PET-MAD began 36 scans and 80 guesses with the bonds half made, tried tops in 80 further arrangements of the spectators, and refined the lowest. A further search put DFT's top on the clean face among the spectators. DFT tried only the lowest few paths, and a lower one may exist. Moves between sites, of the spectators too, are taken to be faster than the step.", "known_errors": ["Against 15 barriers of small molecules on Ru, Rh, Ir and NiAl, derived from measurements (three are those of functionals that match molecular beams, one of them RPBE), the mean absolute error was 0.41 eV (46% of the mean size) in rev-vdW-DF2, 0.50 (55%) in r²SCAN+rVV10, 0.35 (39%) in optB88-vdW and 0.16 (18%) in RPBE. On average rev-vdW-DF2 put the 7 from the gas 0.56 eV (77%) too low, the 5 splittings on the surface 0.29 eV (31%) too low and the 3 recombinations 0.28 eV (22%) too high. In rev-vdW-DF2, 29 differences between them of over 0.2 eV (0.87 on average) were 58% off, and 86% had the right sign. So rev-vdW-DF2 missed our pass mark (0.2 eV and 25%, with differences under 50% off and 85% right in sign). RPBE met it. Trends between faces are barely tested. No measured case had a halogen, a precursor or a large ligand, or was on Mo or a silicide.", "In all 26 whole reactions that were checked against tabulated enthalpies (of metal halides, carbonyls and RuO₄), all four methods put the way from the gaseous precursor to the film too far uphill, by a mean 1.6 to 1.9 eV a molecule (47% to 57% of the mean size). Their spread doesn't show this error, and how it's shared among the steps is unknown.", "That check is of clean faces. Among spectators only two values were checked, water's binding among O on Ru and CO's barrier to burning among O on Rh (with 0.44 of a layer, against the measured 0.5), and the mean absolute error was 0.18 eV (20% of the mean size) in rev-vdW-DF2, 0.33 (37%) in r²SCAN+rVV10, 0.18 (21%) in optB88-vdW and 0.27 (30%) in RPBE. These are too few for a pass.", "A lower arrangement may exist. A fragment that is no step's reactant has seldom had such a start.", "Of 161 random states and tops on covered faces, a search twice as long from another seed found one lower by over 0.1 eV for 29 (18%), by 1.12 eV at most, and only a higher one for 25. It found one for 1 of the 2 that had none.", "In 14 random cases with no spin in the narrower cells, VASP's r²SCAN+rVV10 gave the saddles' heights over their two ends within 0.008 eV of this program's on average (1.0% of their mean size), and 0.04 eV at worst."], "outcome": "The top is a saddle that was converged on DFT's forces, with a negative curvature along its mode. DFT relaxations from its two sides gave the structures before and after it. Those could stop at 0.05 eV/Å, so either may be a shelf and no true minimum. It's the highest point of a path of several stages, not all of which DFT followed. The saddle's mode hardly changes the reacting W–O distance, so it's mainly another motion, such as a turn, a slide or an approach to the slab.", "top_above_the_reactants_eV": {"covered": {"rev-vdW-DF2": 1.45, "r²SCAN+rVV10": 1.33, "optB88-vdW": 1.56, "RPBE": 2.74, "range": "1.41 eV, 80% of their mean size (0.23 eV without RPBE)"}, "clean": {"r²SCAN+rVV10": 0.97, "optB88-vdW": 1.13, "RPBE": 1.24}}, "top_above_the_free_molecule_eV": {"covered": {"rev-vdW-DF2": 0.95, "r²SCAN+rVV10": 0.83, "optB88-vdW": 0.86, "RPBE": 3.45, "range": "2.62 eV, 172% of their mean size (0.12 eV without RPBE)", "signs": "agree"}, "clean": {"r²SCAN+rVV10": -1.58, "optB88-vdW": -1.28, "RPBE": 0.41}}, "rise_of_the_top_from_the_clean_face_eV": {"r²SCAN+rVV10": 2.41, "optB88-vdW": 2.13, "RPBE": 3.03, "signs": "agree"}, "rates": {"about": "By transition-state theory, at kT/h over the highest in free energy of the top and the two sides, with no tunnelling, diffusion or count of equivalent paths. Where two fragments meet, a constant is per site, and is to be multiplied by both coverages. The adsorbate's atoms vibrate harmonically on a rigid slab, with imaginary modes and those under 50 cm⁻¹ raised to that, which understates the entropy of what is loosely bound. They leave out the layer's own vibrations and the entropy of its arrangements. The products apart have no energy here, so no rise to them is counted.", "°C": [200, 300, 400], "forward": {"rev-vdW-DF2_zero_point_change_to_the_top_eV": -0.02, "rev-vdW-DF2_prefactor_over_the_top_at_300_°C_per_s": "2.5e+11", "log10_rate_constant_per_s": {"rev-vdW-DF2": [-3.9, -1.2, 0.7], "r²SCAN+rVV10": [-2.6, -0.2, 1.5], "optB88-vdW": [-5.1, -2.2, -0.2], "RPBE": [-17.6, -12.6, -9.0], "range": [15.0, 12.4, 10.5], "range_without_RPBE": [2.5, 2.0, 1.7]}}, "from_the_gas": {"about": "Of an ideal gas that is trapped at every collision, and then either leaves or takes this step, on 15 sites a nm². It assumes a free way to where the path begins, which may be a ready hole in the layer, so the real chance may be orders of magnitude lower.", "collisions_per_site_and_s_at_10_Pa": [4400.0, 4000.0, 3700.0], "log10_chance_per_collision_if_the_way_in_is_free": {"rev-vdW-DF2": [-16.2, -14.2, -12.8], "r²SCAN+rVV10": [-14.9, -13.2, -11.9], "optB88-vdW": [-15.2, -13.4, -12.1], "RPBE": [-42.8, -36.2, -31.5], "range": [27.9, 23.0, 19.6], "range_without_RPBE": [1.3, 1.0, 0.9]}}}, "in_rev-vdW-DF2": {"apart": {"WOCl4*": "no bond to the slab"}, "along_the_path": {"before": {"eV_against_the_top_on_the_structures_mesh": -0.41, "parting_W1–O6_Å": 1.83, "bonded": "W to 1 Si; Cl to 1 Si; O to 1 Si"}, "top": {"eV_against_the_top_on_the_structures_mesh": 0.0, "parting_W1–O6_Å": 1.91, "bonded": "W to 1 Si; O to 1 Si"}, "after": {"eV_against_the_top_on_the_structures_mesh": -0.93, "parting_W1–O6_Å": 3.52, "bonded": "W to 1 Si; O to 2 Si"}}, "at_the_top": {"bonds_to_the_slab_Å": {"W1–Si(s)": [2.55], "O6–Si(s)": [1.75]}, "own_bonds_Å": {"W1–Cl2": 2.3, "W1–Cl3": 2.46, "W1–Cl4": 2.3, "W1–Cl5": 2.29, "W1–O6": 1.91}, "bader_charge_e": -1.1, "bader_charges_e": {"W1": 2.0, "Cl2": -0.45, "Cl3": -0.51, "Cl4": -0.46, "Cl5": -0.41, "O6": -1.27}, "work_function_eV": {"the_layer_alone": 5.46, "with_it": 5.59}, "wavenumbers_cm-1": "32 56 67 74 82 96 122 150 175 194 209 231 251 336 360 361 383 567", "to_the_nearest_spectators_Å": ["O6–Cl(l) 3.01", "Cl3–Cl(l) 3.03", "Cl4–Cl(l) 3.20"], "structure_Å": "W1 0.00 0.00 1.65; Cl2 0.05 2.23 2.21; Cl3 0.40 -2.43 1.70; Cl4 2.27 -0.02 2.04; Cl5 -1.30 -0.58 3.44; O6 -1.48 0.34 0.50; Si(s) 0.66 -0.67 -0.72; Si(s) -2.11 0.19 -1.12; Cl(l) -3.71 1.57 2.10; Cl(l) -2.26 -2.83 0.31; Cl(l) 3.16 2.98 1.39"}}, "notes": ["WOCl4* is bound differently on the clean face (W to 1 Si and 1 W; Cl to 1 Si; O to 1 Si), so the two faces' values are of unlike states.", "In RPBE the reactant lies above the free molecule at this structure, so barriers and rates from that state mean little there."], "doubts": ["Some of these results are doubtful; see the notes after them."], "notes_on_the_results": {"doubts": ["WOCl4*, with the layer, moves an atom of the slab by about 1.45 Å, so it doesn't simply lie on the face as that was cut.", "In rev-vdW-DF2 1 of 5 starts of WOCl4* on the clean face didn't stay as they were. The lowest of those became WOCl2* + 2 Cl*, 1.57 eV below the given state, which may be short-lived.", "On a rigid slab the saddle has no imaginary mode, so its lowest one is left out of the rates.", "The top, with the layer, moves an atom of the slab by about 1.39 Å, so it doesn't simply lie on the face as that was cut.", "The clean face's top moves distant atoms of the slab by up to 0.54 Å, so its energy may include a change of the face itself."]}, "run_times": ["a search for a fragment's layers with the learned potential PET-MAD (102 atoms): 2,910 s on 16 vCPUs (AMD EPYC).", "anneals by molecular dynamics, and relaxations with a learned potential, and not DFT (92 atoms): 104 s on one shared H100.", "relaxations with a learned potential, and not DFT (92 atoms): 2 s on one shared H100.", "rev-vdW-DF2 relaxation of a slab in our DFT code, 5 runs (92 atoms): 60 to 122 s each on 16 vCPUs (AMD EPYC, Intel Xeon).", "rev-vdW-DF2 single point on a slab in our DFT code, with a search for lower electronic states, 4 runs (92 to 98 atoms): 41 to 755 s each on 16 vCPUs (AMD EPYC, Intel Xeon).", "a search for a fragment's poses with the learned potential PET-MAD (90 atoms): 871 s on 16 vCPUs (AMD EPYC).", "a search for a step's saddles with the learned potential PET-MAD, 3 runs (90 to 98 atoms): 891 to 4,461 s each on 16 vCPUs (AMD EPYC, Intel Xeon).", "a search for a fragment's poses among spectators with the learned potential PET-MAD (98 atoms): 532 s on 16 vCPUs (AMD EPYC).", "rev-vdW-DF2 search for a saddle and its ends in our DFT code, with the learned potential PET-MAD choosing the steps (98 atoms): 4,725 s on 16 vCPUs (Intel Xeon).", "r²SCAN+rVV10 single point on a slab in our DFT code, with a search for lower electronic states, 2 runs (92 to 98 atoms): 210 to 275 s each on 16 vCPUs (Intel Xeon).", "optB88-vdW single point on a slab in our DFT code, with a search for lower electronic states, 2 runs (92 to 98 atoms): 42 to 55 s each on 16 vCPUs (AMD EPYC, Intel Xeon).", "RPBE single point on a slab in our DFT code, with a search for lower electronic states, 2 runs (92 to 98 atoms): 30 to 40 s each on 16 vCPUs (AMD EPYC, Intel Xeon).", "rev-vdW-DF2 force constants of an adsorbate by finite differences in our DFT code (98 atoms): 1,203 s on 16 vCPUs (Intel Xeon)."]}